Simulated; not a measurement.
{"series": "In on Sn's site in different crystals", "what_changes": "the host, in order of its band gap", "about": "These values are gathered from the members' own records, and the series may have further members that aren't given here. A pair of members is compared in the methods that have both. The methods disagree on it if two put it in opposite orders, each by more than any stated margin, and it's otherwise too close to tell if one is within that margin. Signs are counted likewise. A percentage is null where the mean size is within the margin. Agreement between methods doesn't show that they're right.", "quantities": [{"quantity": "the donor level, at which it stops being positive, in eV below the conduction-band bottom", "methods_and_checks": ["Each member is one guest atom in a supercell at one k-point, corrected for the cell's size, and usually by a larger cell in r²SCAN, which in narrow gaps has four. With VASP its structures were searched for in PBEsol and relaxed in r²SCAN, with rVV10 where that is named. The hybrids HSE06 and DD-RSH-CAM, in our DFT code, start mainly from those and from each other's, and r²SCAN's levels are set against HSE06's band edges, so the three aren't independent. Spin–orbit coupling is left out. Where an element has several sites, members may be on different ones. A value that isn't settled is left out, and the members' own records have further doubts. On 104 measured levels r²SCAN was 14% of the gap off on average, which passed our mark. It missed on 3d metals on a site and in Ge. On 105 measured levels HSE06 was 13% of the gap off on average, which passed our mark. It missed on 3d metals on a site, on interstitials and in Ge. On 98 measured levels DD-RSH-CAM was 16% of the gap off on average, which passed our mark. It missed on 3d metals on a site, on interstitials, in Ge, on single acceptors, on interstitial hydrogen and on 3d metals. The tests of the method as it's run here weren't blind: the calculation, and our rules for which values count, were refined after results on those cases had been seen, though nothing was fitted to them. In earlier blind tests against measurement, all three passed our mark on hydrogen and missed it on single donors, and r²SCAN passed it on 3d metals and missed it on single acceptors. A level in the gap is never negative, so the tally of signs says nothing here."], "members": [{"member": "SnO (P4/nmm)", "note": "None was found in r²SCAN+rVV10 and HSE06. It isn't settled in DD-RSH-CAM."}, {"member": "SnO2 (P4_2/mnm)", "note": "None is counted, though there may be one, in r²SCAN. In HSE06 and DD-RSH-CAM a state came from a start with a further trapped hole, which r²SCAN wasn't given.", "HSE06": 2.64, "DD-RSH-CAM": 2.66}, {"member": "Zn2SnO4 (P4_122)", "note": "It is (+1/−1) in HSE06. It isn't settled in r²SCAN.", "HSE06": 2.59, "DD-RSH-CAM": 3.06}], "agreement": {"margin": 0.05, "DD-RSH-CAM against HSE06": {"on_each_member's_sign": {"agree": 2, "disagree": 0}, "on_each_pair's_order": {"agree": 0, "disagree": 0, "too_close_to_tell": 1}, "mean_difference": 0.245, "mean_absolute_difference_as_percent_of_the_mean_size": 9.4, "mean_absolute_difference_in_changes_between_members_as_percent_of_their_mean_size": 900.0}}}, {"quantity": "the acceptor level, at which it turns negative, in eV above the valence-band top", "methods_and_checks": ["Each member is one guest atom in a supercell at one k-point, corrected for the cell's size, and usually by a larger cell in r²SCAN, which in narrow gaps has four. With VASP its structures were searched for in PBEsol and relaxed in r²SCAN, with rVV10 where that is named. The hybrids HSE06 and DD-RSH-CAM, in our DFT code, start mainly from those and from each other's, and r²SCAN's levels are set against HSE06's band edges, so the three aren't independent. Spin–orbit coupling is left out. Where an element has several sites, members may be on different ones. A value that isn't settled is left out, and the members' own records have further doubts. On 104 measured levels r²SCAN was 14% of the gap off on average, which passed our mark. It missed on 3d metals on a site and in Ge. On 105 measured levels HSE06 was 13% of the gap off on average, which passed our mark. It missed on 3d metals on a site, on interstitials and in Ge. On 98 measured levels DD-RSH-CAM was 16% of the gap off on average, which passed our mark. It missed on 3d metals on a site, on interstitials, in Ge, on single acceptors, on interstitial hydrogen and on 3d metals. The tests of the method as it's run here weren't blind: the calculation, and our rules for which values count, were refined after results on those cases had been seen, though nothing was fitted to them. In earlier blind tests against measurement, all three passed our mark on hydrogen and missed it on single donors, and r²SCAN passed it on 3d metals and missed it on single acceptors. A level in the gap is never negative, so the tally of signs says nothing here."], "members": [{"member": "SnO (P4/nmm)", "note": "A hydrogen-like model gives it in r²SCAN+rVV10 and HSE06. It isn't settled in DD-RSH-CAM.", "r²SCAN+rVV10": 0.11, "HSE06": 0.11}, {"member": "SnO2 (P4_2/mnm)", "note": "It rests on a trapped carrier's orbital in r²SCAN. In HSE06 and DD-RSH-CAM a state came from a start with a further trapped hole, which r²SCAN wasn't given.", "r²SCAN": 0.85, "HSE06": 0.52, "DD-RSH-CAM": 1.78}, {"member": "Zn2SnO4 (P4_122)", "note": "It is (+1/−1) in HSE06. It rests on a trapped carrier's orbital in r²SCAN.", "r²SCAN": 0.96, "HSE06": 0.72, "DD-RSH-CAM": 1.9}], "agreement": {"margin": 0.05, "all methods": {"on_each_member's_sign": {"agree": 3, "disagree": 0}, "on_each_pair's_order": {"agree": 1, "disagree": 0}}, "r²SCAN against HSE06": {"on_each_member's_sign": {"agree": 2, "disagree": 0}, "on_each_pair's_order": {"agree": 1, "disagree": 0}, "mean_difference": 0.285, "mean_absolute_difference_as_percent_of_the_mean_size": 46.0, "mean_absolute_difference_in_changes_between_members_as_percent_of_their_mean_size": 45.0}, "DD-RSH-CAM against HSE06": {"on_each_member's_sign": {"agree": 2, "disagree": 0}, "on_each_pair's_order": {"agree": 1, "disagree": 0}, "mean_difference": 1.22, "mean_absolute_difference_as_percent_of_the_mean_size": 196.8, "mean_absolute_difference_in_changes_between_members_as_percent_of_their_mean_size": 40.0}}}, {"quantity": "formation energy from the elements at 0 K, with the Fermi level in mid-gap, in eV", "methods_and_checks": ["The guest comes from its element at 0 K, and any atom that it replaces returns to its own, so no compound limits their chemical potentials. The Fermi level is in the middle of HSE06's gap, and each method has its own lowest charge there. The elements have r²SCAN's structures and magnetic orders in each method, but for weak moments and moves worth under 0.05 eV, and any change that r²SCAN found in a larger supercell is added in each. Unless it's noted otherwise, the r²SCAN and rev-vdW-DF2 values are VASP's, shifted by our DFT code's difference from it on single points in r²SCAN. The HSE06 value comes from the same code and supercells as its levels, with no dispersion forces. The rev-vdW-DF2 value comes from single points in VASP on r²SCAN's structures and spins, at each charge within 0.5 eV of the lowest in r²SCAN. HSE06's and rev-vdW-DF2's formation energies haven't been checked against measurements."], "members": [{"member": "SnO (P4/nmm)", "r²SCAN+rVV10": 0.18, "HSE06": 0.2, "rev-vdW-DF2": 0.29}, {"member": "SnO2 (P4_2/mnm)", "note": "In HSE06 and DD-RSH-CAM a state came from a start with a further trapped hole, which r²SCAN wasn't given.", "r²SCAN": 1.97, "HSE06": 1.98, "rev-vdW-DF2": 2.14}, {"member": "Zn2SnO4 (P4_122)", "r²SCAN": 1.66, "HSE06": 1.79, "rev-vdW-DF2": 1.83}], "agreement": {"margin": 0.1, "all methods": {"on_each_member's_sign": {"agree": 3, "disagree": 0}, "on_each_pair's_order": {"agree": 3, "disagree": 0}}, "rev-vdW-DF2 against HSE06": {"on_each_member's_sign": {"agree": 3, "disagree": 0}, "on_each_pair's_order": {"agree": 3, "disagree": 0}, "mean_difference": 0.0967, "mean_absolute_difference_as_percent_of_the_mean_size": 7.3, "mean_absolute_difference_in_changes_between_members_as_percent_of_their_mean_size": 6.7}, "r²SCAN against HSE06": {"on_each_member's_sign": {"agree": 2, "disagree": 0}, "on_each_pair's_order": {"agree": 1, "disagree": 0}, "mean_difference": -0.07, "mean_absolute_difference_as_percent_of_the_mean_size": 3.7, "mean_absolute_difference_in_changes_between_members_as_percent_of_their_mean_size": 63.2}}}]}